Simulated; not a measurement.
{"material": "monolayer SnO on Al(100)", "family": "contacts to monolayer semiconductors", "design": {"channel": "SnO", "contact": "Al", "face": "(100)"}, "system": "monolayer SnO on Al(100)", "channel": "SnO", "contact": "Al", "contact_structure": "fcc", "contact_face": "(100)", "method": "One unstrained sheet on a slab of the contact, relaxed in r²SCAN+rVV10 by our DFT code, with 0.1 eV of Gaussian smearing, from a structure that the learned potential PET-MAD had chosen and relaxed. The free sheet's HSE06 band edges, with spin–orbit shifts from r²SCAN in VASP, are placed by the electrostatic potential at the sheet's innermost atoms. The values are the cells' weighted mean.", "check_against_measurements": {"summary": "Against published spectra of 18 monolayers on clean conductors (such as those of Bruix et al.), hole barriers were 0.20 eV off (root mean square, and 0.64 at worst), and the change from one channel to another 0.13 eV off, while three monolayer transistors' electron barriers (Xing et al. and Liu et al.) were 0.16 to 0.63 eV under the calculated ones. The change from one contact to another is much less sure: in those spectra it was 0.23 eV off, no better than predicting no change (0.20), and in devices, mostly of thicker flakes that were calculated as one sheet, it was 0.34 eV off against 0.42, a gain that rests on one laboratory's series, with only 5 of 14 large calculated changes measured at half their size or more. One more measured contact gave no result, as its relaxation didn't settle. A later comparison, with one spectrum each of MoSSe, WSSe, PtTe₂, phosphorene, arsenene and PbI₂ (such as that of Sakano et al.), was worse: their hole barriers were 0.38 eV off (0.73 for phosphorene), and a change of channel 0.41 eV, against 0.73 for predicting none. Beyond those, only the dichalcogenides of Mo and W, PtSe₂, InSe and GaSe were compared. The other properties, the metallic compounds and most of the other contacts weren't.", "properties": {"electron barrier": {"bar": "missed, with an error of 0.23 eV in a change of contact in spectra, against 0.20 for predicting no change, though it met the bar in devices and, over all the spectra, for a change of channel", "least_change_taken_as_resolved": "0.45 eV"}, "hole barrier": {"bar": "missed, with an error of 0.23 eV in a change of contact in spectra, against 0.20 for predicting no change, though it met the bar in devices and, over all the spectra, for a change of channel", "least_change_taken_as_resolved": "0.45 eV"}}, "failed": {"a barrier's change between two contacts, against spectra": "an error in a change of 0.23 eV, against a bar of 0.40 and 0.20 for predicting no change, though it beat that against devices"}}, "limits": "This is an ideal, clean and static contact to an undoped sheet, unlike a metal that is evaporated straight onto one. The free sheet's edges are moved rigidly, which leaves out the contact's screening of the gap and the mixing of their states. Barriers read from transistors can be far lower. Only pure Fe, Co and Ni have spin, and no charge density wave is looked for. The sheet can shift one thin slab's work function by up to about 0.3 eV.", "definitions": "The electron barrier is the sheet's conduction edge less the Fermi level, and the hole barrier the Fermi level less its valence edge. The spacing is between the two facing planes of atoms. The work of separation parts the two without letting either relax.", "free_sheet": {"structure": "litharge type", "lattice_A": [3.755, 3.755], "ionisation_energy_eV": 6.131, "electron_affinity_eV": 2.143}, "values": {"electron_barrier_eV": 1.629, "hole_barrier_eV": 2.359, "work_function_of_slab_underside_eV": 4.392, "vacuum_level_change_on_adding_sheet_eV": -0.537, "rigid_work_of_separation_J_per_m2": 0.511, "spacing_between_outer_planes_A": 2.605}, "cells": [{"contact_thickness": "5 planes", "contact_strains": [-0.0077, -0.0077], "area_A2": 70.5, "weight": 0.5, "values": {"electron_barrier_eV": 1.631, "hole_barrier_eV": 2.357, "work_function_of_slab_underside_eV": 4.417, "vacuum_level_change_on_adding_sheet_eV": -0.556, "rigid_work_of_separation_J_per_m2": 0.496, "spacing_between_outer_planes_A": 2.611}, "largest_force_eV_per_A": 0.025, "structure_from_learned_potential": {"cell_A": [[3.755, 7.51, 0.0], [-7.51, 3.755, 0.0], [0.0, 0.0, 27.147]], "symbols": ["Sn", "Sn", "O", "O", "Sn", "Sn", "O", "O", "Sn", "Sn", "O", "O", "Sn", "Sn", "O", "O", "Sn", "Sn", "O", "O", "Al", "Al", "Al", "Al", "Al", "Al", "Al", "Al", "Al", "Al", "Al", "Al", "Al", "Al", "Al", "Al", "Al", "Al", "Al", "Al", "Al", "Al", "Al", "Al", "Al", "Al", "Al", "Al", "Al", "Al", "Al", "Al", "Al", "Al", "Al", "Al", "Al", "Al", "Al", "Al", "Al", "Al", "Al", "Al", "Al"], "positions_A": [[-3.744, 10.003, 20.141], [-1.872, 11.899, 17.727], [-3.756, 11.889, 18.996], [-1.861, 10.015, 18.993], [-3.76, 13.772, 20.147], [-1.889, 15.612, 17.804], [-3.762, 15.654, 18.936], [-1.878, 13.784, 18.998], [0.009, 6.265, 20.118], [1.921, 8.124, 17.806], [0.024, 8.14, 18.933], [1.882, 6.249, 18.933], [0.021, 10.024, 20.143], [1.85, 11.914, 17.806], [0.016, 11.908, 18.995], [1.885, 10.021, 18.929], [0.01, 13.79, 20.142], [1.908, 15.689, 17.799], [0.01, 15.651, 18.918], [1.891, 13.792, 18.932], [-2.532, 7.472, 15.13], [0.001, 6.26, 15.138], [2.531, 5.043, 15.133], [-3.781, 5.064, 15.172], [-1.218, 3.731, 15.133], [1.19, 2.482, 15.174], [-4.937, 2.523, 15.176], [-2.528, 1.273, 15.13], [0.036, -0.064, 15.175], [-3.129, 9.387, 13.134], [-0.626, 8.136, 13.134], [1.877, 6.884, 13.134], [-4.381, 6.884, 13.134], [-1.877, 5.632, 13.134], [0.626, 4.381, 13.134], [-5.632, 4.381, 13.134], [-3.129, 3.129, 13.134], [-0.626, 1.877, 13.134], [0.0, 0.0, 11.094], [-5.006, 2.503, 11.094], [-2.503, 1.252, 11.094], [2.503, 5.006, 11.094], [-2.503, 7.51, 11.094], [0.0, 6.258, 11.094], [1.252, 2.503, 11.094], [-3.755, 5.006, 11.094], [-1.252, 3.755, 11.094], [-0.626, 1.877, 9.044], [-5.632, 4.381, 9.044], [-3.129, 3.129, 9.044], [1.877, 6.884, 9.044], [-3.129, 9.387, 9.044], [-0.626, 8.136, 9.044], [0.626, 4.381, 9.044], [-4.381, 6.884, 9.044], [-1.877, 5.632, 9.044], [-1.252, 3.755, 7.0], [1.252, 2.503, 7.0], [-3.755, 5.006, 7.0], [-2.503, 1.252, 7.0], [0.0, 0.0, 7.0], [-5.006, 2.503, 7.0], [0.0, 6.258, 7.0], [2.503, 5.006, 7.0], [-2.503, 7.51, 7.0]]}, "structure_after_dft": {"cell_A": [[3.755, 7.51, 0.0], [-7.51, 3.755, 0.0], [0.0, 0.0, 27.147]], "symbols": ["Sn", "Sn", "O", "O", "Sn", "Sn", "O", "O", "Sn", "Sn", "O", "O", "Sn", "Sn", "O", "O", "Sn", "Sn", "O", "O", "Al", "Al", "Al", "Al", "Al", "Al", "Al", "Al", "Al", "Al", "Al", "Al", "Al", "Al", "Al", "Al", "Al", "Al", "Al", "Al", "Al", "Al", "Al", "Al", "Al", "Al", "Al", "Al", "Al", "Al", "Al", "Al", "Al", "Al", "Al", "Al", "Al", "Al", "Al", "Al", "Al", "Al", "Al", "Al", "Al"], "positions_A": [[-3.741, 10.02, 20.119], [-1.872, 11.894, 17.662], [-3.761, 11.898, 18.969], [-1.875, 10.004, 18.968], [-3.746, 13.765, 20.119], [-1.88, 15.615, 17.8], [-3.749, 15.651, 18.918], [-1.868, 13.785, 18.968], [0.006, 6.263, 20.094], [1.919, 8.131, 17.798], [0.006, 8.138, 18.918], [1.882, 6.262, 18.919], [0.004, 10.024, 20.118], [1.849, 11.904, 17.799], [0.019, 11.891, 18.969], [1.884, 10.017, 18.939], [-0.001, 13.769, 20.119], [1.892, 15.684, 17.798], [0.006, 15.65, 18.939], [1.885, 13.772, 18.919], [-2.513, 7.488, 15.145], [0.001, 6.259, 15.156], [2.513, 5.027, 15.145], [-3.796, 5.109, 15.177], [-1.231, 3.746, 15.145], [1.148, 2.462, 15.178], [-4.904, 2.545, 15.177], [-2.524, 1.263, 15.145], [0.042, -0.103, 15.178], [-3.129, 9.387, 13.136], [-0.626, 8.136, 13.136], [1.877, 6.884, 13.136], [-4.381, 6.884, 13.136], [-1.877, 5.632, 13.136], [0.626, 4.381, 13.136], [-5.632, 4.381, 13.136], [-3.129, 3.129, 13.136], [-0.626, 1.877, 13.136], [0.0, 0.0, 11.104], [-5.006, 2.503, 11.104], [-2.503, 1.252, 11.104], [2.503, 5.006, 11.104], [-2.503, 7.51, 11.104], [0.0, 6.258, 11.104], [1.252, 2.503, 11.104], [-3.755, 5.006, 11.104], [-1.252, 3.755, 11.104], [-0.626, 1.877, 9.055], [-5.632, 4.381, 9.055], [-3.129, 3.129, 9.055], [1.877, 6.884, 9.055], [-3.129, 9.387, 9.055], [-0.626, 8.136, 9.055], [0.626, 4.381, 9.055], [-4.381, 6.884, 9.055], [-1.877, 5.632, 9.055], [-1.252, 3.755, 7.002], [1.252, 2.503, 7.002], [-3.755, 5.006, 7.002], [-2.503, 1.252, 7.002], [0.0, 0.0, 7.002], [-5.006, 2.503, 7.002], [0.0, 6.258, 7.002], [2.503, 5.006, 7.002], [-2.503, 7.51, 7.002]]}}, {"contact_thickness": "6 planes", "contact_strains": [-0.0077, -0.0077], "area_A2": 70.5, "weight": 0.5, "values": {"electron_barrier_eV": 1.627, "hole_barrier_eV": 2.362, "work_function_of_slab_underside_eV": 4.366, "vacuum_level_change_on_adding_sheet_eV": -0.517, "rigid_work_of_separation_J_per_m2": 0.525, "spacing_between_outer_planes_A": 2.6}, "largest_force_eV_per_A": 0.009, "structure_from_learned_potential": {"cell_A": [[3.755, 7.51, 0.0], [-7.51, 3.755, 0.0], [0.0, 0.0, 29.165]], "symbols": ["Sn", "Sn", "O", "O", "Sn", "Sn", "O", "O", "Sn", "Sn", "O", "O", "Sn", "Sn", "O", "O", "Sn", "Sn", "O", "O", "Al", "Al", "Al", "Al", "Al", "Al", "Al", "Al", "Al", "Al", "Al", "Al", "Al", "Al", "Al", "Al", "Al", "Al", "Al", "Al", "Al", "Al", "Al", "Al", "Al", "Al", "Al", "Al", "Al", "Al", "Al", "Al", "Al", "Al", "Al", "Al", "Al", "Al", "Al", "Al", "Al", "Al", "Al", "Al", "Al", "Al", "Al", "Al", "Al", "Al", "Al", "Al", "Al", "Al"], "positions_A": [[-3.745, 3.782, 22.162], [-1.872, 5.67, 19.743], [-3.755, 5.665, 21.009], [-1.865, 3.791, 21.01], [-3.759, 7.546, 22.165], [-1.895, 9.394, 19.827], [-3.766, 9.432, 20.962], [-1.88, 7.56, 21.008], [-0.0, 0.044, 22.142], [1.917, 1.9, 19.83], [0.016, 1.917, 20.954], [1.876, 0.03, 20.963], [0.016, 3.8, 22.162], [1.85, 5.688, 19.821], [0.012, 5.68, 21.008], [1.883, 3.795, 20.952], [0.004, 7.564, 22.157], [1.901, 9.465, 19.818], [0.005, 9.432, 20.94], [1.884, 7.567, 20.949], [-2.565, 7.488, 17.181], [-0.022, 6.322, 17.181], [2.537, 4.98, 17.145], [-3.722, 4.94, 17.181], [-1.18, 3.785, 17.19], [1.225, 2.525, 17.145], [-4.98, 2.536, 17.146], [-2.528, 1.22, 17.144], [-0.002, 0.003, 17.146], [-3.129, 9.387, 15.144], [-0.626, 8.136, 15.144], [1.877, 6.884, 15.144], [-4.381, 6.884, 15.144], [-1.877, 5.632, 15.144], [0.626, 4.381, 15.144], [-5.632, 4.381, 15.144], [-3.129, 3.129, 15.144], [-0.626, 1.877, 15.144], [0.0, 0.0, 13.121], [-5.006, 2.503, 13.121], [-2.503, 1.252, 13.121], [2.503, 5.006, 13.121], [-2.503, 7.51, 13.121], [0.0, 6.258, 13.121], [1.252, 2.503, 13.121], [-3.755, 5.006, 13.121], [-1.252, 3.755, 13.121], [-0.626, 1.877, 11.082], [-5.632, 4.381, 11.082], [-3.129, 3.129, 11.082], [1.877, 6.884, 11.082], [-3.129, 9.387, 11.082], [-0.626, 8.136, 11.082], [0.626, 4.381, 11.082], [-4.381, 6.884, 11.082], [-1.877, 5.632, 11.082], [-1.252, 3.755, 9.045], [1.252, 2.503, 9.045], [-3.755, 5.006, 9.045], [-2.503, 1.252, 9.045], [0.0, 0.0, 9.045], [-5.006, 2.503, 9.045], [0.0, 6.258, 9.045], [2.503, 5.006, 9.045], [-2.503, 7.51, 9.045], [-1.877, 5.632, 7.0], [0.626, 4.381, 7.0], [-4.381, 6.884, 7.0], [-3.129, 3.129, 7.0], [-0.626, 1.877, 7.0], [-5.632, 4.381, 7.0], [-0.626, 8.136, 7.0], [1.877, 6.884, 7.0], [-3.129, 9.387, 7.0]]}, "structure_after_dft": {"cell_A": [[3.755, 7.51, 0.0], [-7.51, 3.755, 0.0], [0.0, 0.0, 29.165]], "symbols": ["Sn", "Sn", "O", "O", "Sn", "Sn", "O", "O", "Sn", "Sn", "O", "O", "Sn", "Sn", "O", "O", "Sn", "Sn", "O", "O", "Al", "Al", "Al", "Al", "Al", "Al", "Al", "Al", "Al", "Al", "Al", "Al", "Al", "Al", "Al", "Al", "Al", "Al", "Al", "Al", "Al", "Al", "Al", "Al", "Al", "Al", "Al", "Al", "Al", "Al", "Al", "Al", "Al", "Al", "Al", "Al", "Al", "Al", "Al", "Al", "Al", "Al", "Al", "Al", "Al", "Al", "Al", "Al", "Al", "Al", "Al", "Al", "Al", "Al"], "positions_A": [[-3.733, 3.791, 22.11], [-1.876, 5.664, 19.635], [-3.763, 5.664, 20.95], [-1.869, 3.782, 20.951], [-3.751, 7.529, 22.108], [-1.897, 9.402, 19.8], [-3.757, 9.429, 20.938], [-1.88, 7.558, 20.945], [0.002, 0.038, 22.118], [1.905, 1.894, 19.802], [0.009, 1.912, 20.938], [1.876, 0.032, 20.939], [0.004, 3.812, 22.108], [1.858, 5.694, 19.794], [0.013, 5.674, 20.946], [1.882, 3.793, 20.92], [-0.016, 7.546, 22.106], [1.903, 9.449, 19.795], [0.003, 9.425, 20.92], [1.884, 7.553, 20.937], [-2.584, 7.487, 17.183], [-0.024, 6.338, 17.184], [2.524, 4.988, 17.145], [-3.728, 4.924, 17.187], [-1.17, 3.784, 17.188], [1.233, 2.52, 17.145], [-4.99, 2.522, 17.144], [-2.522, 1.23, 17.146], [-0.002, 0.005, 17.166], [-3.129, 9.387, 15.145], [-0.626, 8.136, 15.145], [1.877, 6.884, 15.145], [-4.381, 6.884, 15.145], [-1.877, 5.632, 15.145], [0.626, 4.381, 15.145], [-5.632, 4.381, 15.145], [-3.129, 3.129, 15.145], [-0.626, 1.877, 15.145], [0.0, 0.0, 13.104], [-5.006, 2.503, 13.104], [-2.503, 1.252, 13.104], [2.503, 5.006, 13.104], [-2.503, 7.51, 13.104], [0.0, 6.258, 13.104], [1.252, 2.503, 13.104], [-3.755, 5.006, 13.104], [-1.252, 3.755, 13.104], [-0.626, 1.877, 11.129], [-5.632, 4.381, 11.129], [-3.129, 3.129, 11.129], [1.877, 6.884, 11.129], [-3.129, 9.387, 11.129], [-0.626, 8.136, 11.129], [0.626, 4.381, 11.129], [-4.381, 6.884, 11.129], [-1.877, 5.632, 11.129], [-1.252, 3.755, 9.076], [1.252, 2.503, 9.076], [-3.755, 5.006, 9.076], [-2.503, 1.252, 9.076], [0.0, 0.0, 9.076], [-5.006, 2.503, 9.076], [0.0, 6.258, 9.076], [2.503, 5.006, 9.076], [-2.503, 7.51, 9.076], [-1.877, 5.632, 7.027], [0.626, 4.381, 7.027], [-4.381, 6.884, 7.027], [-3.129, 3.129, 7.027], [-0.626, 1.877, 7.027], [-5.632, 4.381, 7.027], [-0.626, 8.136, 7.027], [1.877, 6.884, 7.027], [-3.129, 9.387, 7.027]]}}], "run_times": ["starting structure from the learned potential PET-MAD, 2 runs (65 to 74 atoms): 46 to 50 s each on 16 vCPUs (AMD EPYC, Intel Xeon).", "r²SCAN+rVV10 relaxation in our DFT code, 2 runs (65 to 74 atoms): 89 to 436 s each on 16 vCPUs (AMD EPYC, Intel Xeon).", "r²SCAN+rVV10 single point in our DFT code (65 atoms): 207 s on 16 vCPUs (Intel Xeon).", "r²SCAN+rVV10 single points on the whole and its two parts in our DFT code (65 atoms): 44 s on 16 vCPUs (Intel Xeon).", "r²SCAN+rVV10 single point in our DFT code (74 atoms): 118 s on 60 vCPUs (AMD EPYC).", "r²SCAN+rVV10 single points on the whole and its two parts in our DFT code (74 atoms): 79 s on 16 vCPUs (AMD EPYC)."]}